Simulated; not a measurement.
{"formula": "Hf3Au2Al", "space_group": "Fd-3m", "property": "Mössbauer parameters", "of": {"nucleus": "197Au"}, "method": {"name": "r²SCAN", "program": "dft", "known_error": "Those of linear gold(I) were 11 to 38% too small, and those of square-planar gold(III) up to 1.9 mm/s off, most of all where the measured one is near zero."}, "notes": ["Spin–orbit coupling is left out, which can move the gradients at and beside Hf and Au. In our tests it moved some heavy elements' by next to nothing, and Bi's in Bi₂Se₃ by over half.", "The line was fitted to shifts from −1.47 to +2.45 mm/s, so one outside that range may be further off."], "structure": {"origin_choice": 2, "cell": {"a": 12.24}, "sites": [["Hf", "48f", 0.4289, 0.125, 0.125], ["Au", "32e", 0.2135, 0.2135, 0.2135], ["Al", "16c", 0, 0, 0]], "relaxed_in": "r²SCAN", "starting_structure": "a calculated one from the Materials Project"}, "values": {"sites": {"Au": {"isomer_shift_mm_per_s": null, "quadrupole_splitting_mm_per_s": 1.55, "Vzz_1e21_V_per_m2": 14.6, "asymmetry": 0, "Vzz_axis": "along ⟨111⟩"}}}, "ground_state": {"method": "r²SCAN", "program": "dft", "energy_above_hull_meV_per_atom": 95, "magnetic_order": "none"}, "notes_on_the_results": {"notes": ["The parameters are for atoms at rest. Velocities are for the γ ray of 77.3 keV. The splitting has the sign of eQVzz, for the ground level's tabulated quadrupole moment Q of +547 mb (Stone, IAEA, INDC(NDS)-0833, 2021).", "At Au the isomer shift comes out as +4.63 mm/s.", "By Löwdin's projections in the DFT code, Au's d orbitals hold 9.47 electrons, and dxy + dx²−y² − (dxz + dyz)/2 − dz² is −0.03, with z along the axis of Vzz. These counts move charge from anions to cations, so they compare only between sites with like neighbours, and to about 0.03 electron. A positive imbalance makes Vzz more positive, but uneven p orbitals, which aren't counted, often outweigh it.", "The isomer shift is against a source in Pt, from the density at the nucleus by a straight line that is fitted to the measured shifts of 12 sites. It misses those by nearly a fifth of their range, so the shift isn't given as a value."]}, "run_times": {"this_property": ["r²SCAN single point with electric field gradients (24 atoms, 432 k-points): 1.9 min on 4 vCPUs (Intel Xeon).", "r²SCAN single point with electric field gradients on a coarser k-mesh as a check (24 atoms, 6×6×6 k-mesh): 28 s on 4 vCPUs (AMD EPYC).", "r²SCAN single point (24 atoms, 6×6×6 k-mesh): 55 s on 4 vCPUs (AMD EPYC).", "Together these used 13 vCPU-minutes."]}}